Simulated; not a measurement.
{"formula": "RbTbP4O12", "space_group": "P2_1/c", "property": "Bader charges", "method": {"name": "r²SCAN, with Bader's analysis of the density", "program": "our DFT code", "known_error": "In our tests on ten compounds of lanthanides with 4f in the core, our DFT code's charge on the lanthanide was 0.03 to 0.08 e higher than VASP's, and no other element's differed by more."}, "notes": ["Sites are numbered by element in the order of the structure's list, and are given only where an element's atoms differ by 0.05 e or more.", "A Bader charge is not an oxidation state: in a salt it's usually smaller, and in an alloy it also counts how the atoms share the space.", "Our own script averages the atoms' charges, and gives any maximum of the density on a bond between two like atoms of a non-metal or metalloid to those atoms.", "The remaining notes are on the crystal's structure and ground state.", "Tb is calculated as trivalent, with its 4f electrons held in the core, so their moment and levels are left out. Its PAW file is pslibrary's, regenerated with an added f projector that was set by agreement with VASP.", "Tb's filled 4f level can really lie above the anions' bands, and narrow the gap greatly.", "The gap in r²SCAN is usually too narrow, unless a real 4f level lies inside it."], "values": {"mean_charges_e": {"Rb": 0.91, "Tb": 2.38, "P": 3.87, "O": -1.57}, "charges_of_unlike_sites_e": {"O1": -1.59, "O2": -1.55, "O3": -1.55, "O4": -1.61, "O5": -1.54, "O6": -1.61, "O7": -1.61, "O8": -1.55, "O9": -1.55, "O10": -1.55, "O11": -1.54, "O12": -1.55}, "mean_basin_volumes_Å3": {"Rb": 26.9, "Tb": 13.4, "P": 2.9, "O": 15.6}}, "structure": {"cell": {"a": 10.315, "b": 8.901, "c": 12.785, "beta": 124.52}, "sites": [["Rb", "4e", 0.2366, 0.0651, 0.0431], ["Tb", "4e", 0.3158, 0.7276, 0.8171], ["P", "4e", 0.0248, 0.0247, 0.2782], ["P", "4e", 0.1981, 0.609, 0.0235], ["P", "4e", 0.3245, 0.1716, 0.3651], ["P", "4e", 0.3881, 0.0934, 0.7414], ["O", "4e", 0.0376, 0.5478, 0.8992], ["O", "4e", 0.0711, 0.586, 0.7172], ["O", "4e", 0.1339, 0.5934, 0.3033], ["O", "4e", 0.1546, 0.1562, 0.3421], ["O", "4e", 0.162, 0.711, 0.0961], ["O", "4e", 0.2663, 0.0486, 0.5962], ["O", "4e", 0.2778, 0.2089, 0.7543], ["O", "4e", 0.2989, 0.666, 0.9833], ["O", "4e", 0.3694, 0.0295, 0.3322], ["O", "4e", 0.4249, 0.5393, 0.3246], ["O", "4e", 0.4286, 0.243, 0.4916], ["O", "4e", 0.4792, 0.679, 0.7443]], "relaxed_in": "r²SCAN", "starting_structure": "a measured one from the Crystallography Open Database"}, "ground_state": {"method": "r²SCAN", "program": "our DFT code", "energy_above_hull_meV_per_atom": 0, "magnetic_order_without_4f_moments": "none"}, "run_times": {"this_property": ["Our DFT code, r²SCAN single point with Bader charges (72 atoms, 48 k-points): 1.8 min on 16 vCPUs (Intel Xeon)."]}}